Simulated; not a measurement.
{"formula": "YBiO4", "space_group": "P2/c", "property": "surface energy and band edges", "of": {"face": "(1 1 1)", "termination": "half a plane of O, with O at 1.16 Å, half a plane of O at 1.63 Å and O at 1.74 Å beneath it as cut"}, "method": {"name": "r²SCAN on a slab, with HSE06 for the band edges that are marked so", "program": "dft", "known_error": "In our tests on ten faces, ionisation energies were on average 0.4 eV off in HSE06 and 0.8 in r²SCAN, and up to 1.1 and 1.7 too low (MgO), and seven faces' affinities 0.3 and 0.4 eV off on average, and up to 0.9 and 1.2; the surface energy is untested."}, "notes": ["The band edges are the crystal's own, and leave out the face's states in the gap.", "The cut isn't flat, but goes round some atoms.", "The cut breaks 11.6 Bi–O (2.03 to 2.39 Å) and 7.7 Y–O (2.33 to 2.47 Å) bonds per nm², for the two new faces together.", "The slab is bare and stoichiometric. A learned potential (PET-OMat) chose its cut and starting positions, from which r²SCAN relaxed it, with its middle held. A reconstruction may have been missed.", "The remaining notes are on the crystal's structure and ground state.", "The gap in r²SCAN is typically 20 to 30% too narrow, by our tests."], "caution": "Some of these results are doubtful; see the notes after them.", "structure": {"cell": {"a": 5.251, "b": 5.509, "c": 5.469, "beta": 94.39}, "sites": [["Y", "2e", 0, 0.2341, 0.25], ["Bi", "2f", 0.5, 0.7147, 0.25], ["O", "4g", 0.2442, 0.0593, 0.5709], ["O", "4g", 0.2529, 0.4508, 0.9779]], "relaxed_in": "r²SCAN", "starting_structure": "a calculated one, made by putting other elements into a structure from the Materials Project or the Crystallography Open Database and relaxing it with the learned potential PET-OMat", "slab": {"atoms": 72, "thickness_A": 18.2, "surface_cell": {"a": 7.61, "b": 7.76, "gamma": 61.5}}}, "values": {"surface_energy_J_per_m2": 1.02, "ionisation_energy_eV": 7.05, "electron_affinity_eV": 5.87, "ionisation_energy_hse06_eV": 8.0, "electron_affinity_hse06_eV": 5.84, "gap_at_face_eV": 0.08, "filled_surface_states_above_valence_top_eV": 1.1, "tensile_surface_stress_averaged_over_directions_N_per_m": -0.2, "outer_atoms_move_out_from_slab_middle_A": {"O": -0.8}}, "ground_state": {"method": "r²SCAN", "program": "dft", "energy_above_hull_meV_per_atom": 0, "magnetic_order": "none"}, "notes_on_the_results": {"notes": ["Relaxing forms new O–O bonds of 1.46 Å.", "It moves O atoms by up to 2.3 Å, so the values are of a face that has rearranged, and may no longer end as it was cut.", "The surface stress isn't converged with thickness: a thinner slab gives -0.5 N/m.", "The values leave out spin–orbit coupling, which takes the crystal's gap from 1.18 to 1.21 eV, and can move both band edges."]}, "run_times": {"this_property": ["The learned potential PET-OMat, first guess at the structure, which DFT may not use (12 atoms): 10 s on 4 vCPUs (AMD EPYC).", "The learned potential PET-OMat, screening and relaxations of candidate slabs, 3 runs (at most 128 atoms): from 59 s (1 face) to 5.7 min (12 faces) on 16 vCPUs, summing to 8.2 min.", "r²SCAN relaxation in a fixed cell, 8 runs (cell with vacuum): from 12 s (24 atoms, 12 k-points, 7 steps) to 54 s (72 atoms, 8 k-points, 7 steps) on 16 vCPUs (AMD EPYC), summing to 4.3 min.", "r²SCAN single point, 9 runs (cell with vacuum): from 9 s (36 atoms, 16 k-points) to 44 s (72 atoms, 16 k-points) on 16 vCPUs (AMD EPYC), summing to 3.4 min.", "r²SCAN single point, 6 runs: from 10 s (12 atoms, 80 k-points) to 21 s (24 atoms, 12 k-points, cell with vacuum) on 4 vCPUs (AMD EPYC), summing to 94 s.", "r²SCAN single point, 2 runs (12 atoms): 10 s (80 k-points) and 24 s (192 k-points) on 4 vCPUs (Intel Xeon).", "r²SCAN single point with band energies, 4 runs (cell with vacuum): from 26 s (36 atoms, 16 k-points, bands at 38 k-points) to 80 s (72 atoms, 16 k-points, bands at 20 k-points) on 16 vCPUs (AMD EPYC), summing to 3.5 min.", "r²SCAN single point with band energies, 2 runs (12 atoms, bands at 1 k-point): 7 s (54 k-points) and 10 s (90 k-points) on 4 vCPUs (AMD EPYC).", "HSE06 single point with band energies (12 atoms, 90 k-points, bands at 1 k-point): 16 s on 16 vCPUs (AMD EPYC).", "HSE06 single point, 4 runs (cell with vacuum): from 25 s (24 atoms, 9 k-points) to 1.9 min (48 atoms, 9 k-points) on 16 vCPUs (AMD EPYC), summing to 4.5 min.", "Together these used 6.6 vCPU-hours.", "These runs were for 4 cuts of its faces together."]}}